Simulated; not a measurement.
{"material": "amorphous Si₀.₇Hf₀.₃O₂ on SiGe", "family": "amorphous insulators on silicon, germanium and other cubic channels", "design": {"channel": "SiGe", "host": "Si", "guest": "Hf", "share": 0.3, "nitrogen": 0}, "what": "one periodic stack of amorphous Si₀.₇Hf₀.₃O₂ and SiGe(001), with two interfaces", "formula": "Hf13Ge44O102Si74", "method": "A stack is periodic, with two abrupt interfaces on SiGe(001), and has no native oxide, interlayer, hydrogen or fixed charge. The insulator has just enough extra anions to take the electrons of the faces' cut bonds. The channel is an unstrained, ordered cell of eight atoms, and not a random alloy. The insulator was melted and quenched between the faces by the learned potential PET-MAD, with every mass set to 25 u, under restraints that keep the channel whole, its back bonds free of anions, the anions apart and the film unpolarised. Then r²SCAN relaxed it for up to about eight steps at one k-point, with the channel's inner planes held, and lined up the two sides by the potentials at their atoms. The insulator's edges are medians over 6 cells of the glass alone, which PET-MAD quenched and r²SCAN relaxed. They are from PBE0 with 1/ε∞ of exact exchange, in one snapshot of PET-MAD's zero-point and 300 K vibrations. The channel's edges are HSE06's at r²SCAN's lattice, with the valence edge raised as spin–orbit coupling raises r²SCAN's. The code is our DFT code, but for the channel's lattice and spin–orbit shift and the glass's ε∞, which are VASP's.", "check_against_measurements": {"summary": "This method failed its check, against internal photoemission from one group on 12 channels and photoemission from seven groups on silicon. Between channels, a change in the insulator's conduction edge over the channel's valence edge was 0.68 eV off (root mean square), where 0.5 was allowed and predicting no change gives 0.70. A change of insulator was 0.69 eV off for electrons, against 0.64, and 0.87 for holes, against 0.92. Without silica, both were about twice as far off as predicting no change. Against internal photoemission, the conduction edges of insulators other than silica lay 0.5 eV too low on silicon, on average, and 0.5 eV too high on germanium. Barriers for holes were 0.7 eV too high on average, and Al₂O₃'s and HfO₂'s on silicon 0.9 to 2.3 eV too high. Nine of the alloy channels weren't compared, SiGe among them. The channel's gap, which the barrier for electrons subtracts, is unchecked, as are the density, the permittivity and the bonds.", "properties": {}}, "caveats": ["The potential feels no long-range field, and it sets where the ions near the interface end up, and so the interface's dipole. Melting eight pairs again in r²SCAN moved their mean barriers by up to 0.7 eV, and the standard errors leave that out.", "A stack has a gap if r²SCAN gives it over 0.3 eV at its one k-point. The others are averaged in, and the mean is unsound if they are the majority.", "By our own rule, a cell is partly crystallised if its cations' strongest Bragg peak is over half a perfect crystal's. Glassy ones have 0.15 to 0.4 of it, and some lie between.", "The hybrid's gaps of these glasses can miss those of real films by about 2 eV either way. Silica's is 9.9 eV against a measured 8.9 (Afanas'ev and Stesmans, 2000)."], "this_stack": {"electron_barrier_ev": 2.508, "hole_barrier_ev": 5.058, "r2scan_gap_at_one_k_point_ev": 0.982}, "mean_of_all_stacks": {"electron_barrier_ev": 2.915, "hole_barrier_ev": 4.651, "percent_with_a_gap": 90.0}, "partly_crystallised": false, "strongest_bragg_peak_of_the_cations": 0.171, "mean_atom_of_the_channel_faces": {"bonds_to_insulator_anions": 2.062, "bonds_to_insulator_cations": 0.0, "bonds_along_the_face": 0.0, "share_with_under_four_bonds": 0.0}, "largest_force_left_ev_angstrom": 0.079, "quench_ps": 13.8, "structure_from_learned_potential": {"lattice_angstrom": [[11.106, 0.0, 0.0], [0.0, 11.106, 0.0], [0.0, 0.0, 33.023]], "sites_fractional": [["Si", 0.9648, 0.9745, 0.4186], ["Ge", 0.2735, 0.2523, 0.4207], ["Si", 0.0337, 0.5065, 0.4154], ["Ge", 0.2191, 0.7327, 0.421], ["Si", 0.5764, 0.9993, 0.4414], ["Ge", 0.7061, 0.2298, 0.4103], ["Si", 0.4783, 0.4709, 0.4213], ["Ge", 0.7681, 0.7612, 0.4149], ["Si", 0.138, 0.3706, 0.3753], ["Ge", 0.3948, 0.0979, 0.3813], ["Si", 0.1134, 0.8766, 0.3785], ["Ge", 0.3755, 0.6243, 0.3824], ["Si", 0.6057, 0.3796, 0.3729], ["Ge", 0.8692, 0.117, 0.3742], ["Si", 0.6201, 0.8849, 0.3811], ["Ge", 0.8855, 0.6148, 0.3775], ["Si", 0.0033, 0.2485, 0.3365], ["Ge", 0.2447, 0.0017, 0.3376], ["Si", 0.0012, 0.7479, 0.3359], ["Ge", 0.2541, 0.504, 0.3353], ["Si", 0.4916, 0.2418, 0.3354], ["Ge", 0.7398, 0.9958, 0.334], ["Si", 0.5015, 0.7511, 0.3397], ["Ge", 0.7466, 0.5005, 0.3362], ["Si", 0.1223, 0.125, 0.2943], ["Ge", 0.3778, 0.375, 0.2943], ["Si", 0.1223, 0.625, 0.2943], ["Ge", 0.3778, 0.875, 0.2943], ["Si", 0.6223, 0.125, 0.2943], ["Ge", 0.8778, 0.375, 0.2943], ["Si", 0.6223, 0.625, 0.2943], ["Ge", 0.8778, 0.875, 0.2943], ["Si", 0.0027, 0.0, 0.2522], ["Ge", 0.2472, 0.25, 0.2522], ["Si", 0.0027, 0.5, 0.2522], ["Ge", 0.2472, 0.75, 0.2522], ["Si", 0.5027, 0.0, 0.2522], ["Ge", 0.7472, 0.25, 0.2522], ["Si", 0.5027, 0.5, 0.2522], ["Ge", 0.7472, 0.75, 0.2522], ["Si", 0.1223, 0.375, 0.2102], ["Ge", 0.3778, 0.125, 0.2102], ["Si", 0.1223, 0.875, 0.2102], ["Ge", 0.3778, 0.625, 0.2102], ["Si", 0.6223, 0.375, 0.2102], ["Ge", 0.8778, 0.125, 0.2102], ["Si", 0.6223, 0.875, 0.2102], ["Ge", 0.8778, 0.625, 0.2102], ["Si", 0.0027, 0.25, 0.1682], ["Ge", 0.2472, 0.0, 0.1682], ["Si", 0.0027, 0.75, 0.1682], ["Ge", 0.2472, 0.5, 0.1682], ["Si", 0.5027, 0.25, 0.1682], ["Ge", 0.7472, 0.0, 0.1682], ["Si", 0.5027, 0.75, 0.1682], ["Ge", 0.7472, 0.5, 0.1682], ["Si", 0.1223, 0.125, 0.1261], ["Ge", 0.3778, 0.375, 0.1261], ["Si", 0.1223, 0.625, 0.1261], ["Ge", 0.3778, 0.875, 0.1261], ["Si", 0.6223, 0.125, 0.1261], ["Ge", 0.8778, 0.375, 0.1261], ["Si", 0.6223, 0.625, 0.1261], ["Ge", 0.8778, 0.875, 0.1261], ["Si", 0.0076, 0.9999, 0.0854], ["Ge", 0.2564, 0.2459, 0.0837], ["Si", 0.0054, 0.5053, 0.0822], ["Ge", 0.246, 0.7498, 0.084], ["Si", 0.5051, 0.9934, 0.0829], ["Ge", 0.7584, 0.2412, 0.0856], ["Si", 0.5103, 0.4945, 0.0836], ["Ge", 0.7508, 0.7415, 0.0828], ["Si", 0.1389, 0.3813, 0.0445], ["Ge", 0.3955, 0.1298, 0.0404], ["Si", 0.118, 0.8754, 0.0424], ["Ge", 0.3926, 0.6359, 0.0457], ["Si", 0.6359, 0.3594, 0.0435], ["Ge", 0.9011, 0.1323, 0.0425], ["Si", 0.62, 0.8584, 0.0407], ["Ge", 0.8872, 0.634, 0.0357], ["Si", 0.0156, 0.2783, 0.0], ["Ge", 0.2616, 0.994, 0.0049], ["Si", 0.9663, 0.8062, 0.9951], ["Ge", 0.2677, 0.5128, 0.0047], ["Si", 0.5603, 0.2072, 0.9979], ["Ge", 0.7575, 0.9976, 0.0119], ["Si", 0.5276, 0.7094, 0.9948], ["Ge", 0.7817, 0.4631, 0.0019], ["O", 0.0627, 0.108, 0.8981], ["Hf", 0.5405, 0.7871, 0.5865], ["Si", 0.3176, 0.7331, 0.8231], ["Si", 0.603, 0.6357, 0.4875], ["O", 0.4807, 0.395, 0.8885], ["O", 0.4366, 0.8511, 0.6295], ["O", 0.8756, 0.5931, 0.9078], ["Si", 0.4045, 0.738, 0.7341], ["Si", 0.8265, 0.0757, 0.5899], ["O", 0.2043, 0.8242, 0.8328], ["O", 0.16, 0.2035, 0.5514], ["O", 0.4246, 0.9304, 0.9008], ["O", 0.26, 0.0175, 0.511], ["O", 0.5803, 0.1483, 0.4345], ["Si", 0.8143, 0.3008, 0.8382], ["Si", 0.0565, 0.8361, 0.8254], ["Hf", 0.5205, 0.2876, 0.4979], ["O", 0.3781, 0.9023, 0.9827], ["O", 0.6564, 0.1021, 0.9855], ["Hf", 0.37, 0.8677, 0.5037], ["O", 0.1022, 0.1596, 0.8215], ["O", 0.9656, 0.1063, 0.5778], ["Si", 0.0077, 0.1027, 0.853], ["O", 0.871, 0.5924, 0.7808], ["O", 0.7587, 0.2038, 0.5961], ["O", 0.2858, 0.1904, 0.9097], ["O", 0.676, 0.5798, 0.5263], ["O", 0.4391, 0.1448, 0.8162], ["Si", 0.5785, 0.3062, 0.6998], ["Si", 0.9922, 0.615, 0.878], ["O", 0.6563, 0.9671, 0.6816], ["Si", 0.7432, 0.6583, 0.7924], ["O", 0.2014, 0.8157, 0.6336], ["Hf", 0.2159, 0.191, 0.6195], ["O", 0.2669, 0.5993, 0.8164], ["Si", 0.5256, 0.5123, 0.7506], ["Si", 0.3804, 0.8445, 0.9378], ["O", 0.9111, 0.3709, 0.9887], ["O", 0.0764, 0.9424, 0.6993], ["O", 0.4486, 0.9628, 0.4592], ["O", 0.2564, 0.7782, 0.9268], ["O", 0.8562, 0.3636, 0.6465], ["O", 0.4261, 0.0061, 0.6991], ["O", 0.2668, 0.2693, 0.7552], ["Hf", 0.6053, 0.1587, 0.7888], ["O", 0.4269, 0.719, 0.8557], ["O", 0.0972, 0.2443, 0.9609], ["Si", 0.6085, 0.5075, 0.5635], ["O", 0.5501, 0.5132, 0.4624], ["O", 0.6775, 0.9739, 0.4769], ["O", 0.9826, 0.4139, 0.4484], ["O", 0.6274, 0.2135, 0.7331], ["O", 0.3346, 0.8258, 0.5636], ["Si", 0.9653, 0.484, 0.7977], ["O", 0.1676, 0.6223, 0.9837], ["Hf", 0.4239, 0.2377, 0.8758], ["O", 0.5615, 0.1121, 0.8824], ["O", 0.5309, 0.4043, 0.5404], ["Si", 0.991, 0.358, 0.6297], ["O", 0.6333, 0.2921, 0.6552], ["O", 0.6495, 0.8756, 0.9047], ["Hf", 0.5227, 0.4498, 0.9434], ["O", 0.4357, 0.2825, 0.6951], ["O", 0.0246, 0.813, 0.7781], ["O", 0.8858, 0.3618, 0.8005], ["Hf", 0.9835, 0.8109, 0.7193], ["O", 0.6995, 0.4363, 0.5933], ["O", 0.8378, 0.8197, 0.685], ["O", 0.2697, 0.5955, 0.6511], ["O", 0.5247, 0.7947, 0.715], ["O", 0.4455, 0.4265, 0.7788], ["O", 0.4965, 0.7229, 0.5023], ["Si", 0.6659, 0.9175, 0.7953], ["O", 0.8582, 0.899, 0.9835], ["O", 0.5781, 0.8996, 0.8357], ["O", 0.8304, 0.9949, 0.6299], ["O", 0.5935, 0.5817, 0.9872], ["O", 0.7003, 0.697, 0.4581], ["O", 0.4003, 0.3554, 0.4417], ["Si", 0.7529, 0.8927, 0.6539], ["O", 0.6358, 0.5664, 0.904], ["O", 0.2902, 0.785, 0.705], ["O", 0.2582, 0.7807, 0.4692], ["O", 0.9425, 0.2472, 0.5157], ["Hf", 0.2481, 0.9879, 0.7053], ["O", 0.5185, 0.2744, 0.9572], ["O", 0.3777, 0.7794, 0.7799], ["O", 0.0583, 0.2314, 0.6403], ["Si", 0.767, 0.4967, 0.9074], ["O", 0.5975, 0.4431, 0.7149], ["O", 0.8797, 0.8654, 0.4337], ["O", 0.3674, 0.2302, 0.5157], ["Si", 0.2063, 0.7153, 0.6691], ["O", 0.7399, 0.8022, 0.7782], ["Si", 0.1467, 0.694, 0.9422], ["Si", 0.5466, 0.9389, 0.7112], ["Hf", 0.2622, 0.1484, 0.7995], ["Hf", 0.2663, 0.4384, 0.7944], ["O", 0.9869, 0.7418, 0.8549], ["Si", 0.2983, 0.2812, 0.7076], ["Si", 0.3088, 0.8822, 0.608], ["O", 0.2909, 0.3117, 0.8351], ["O", 0.1858, 0.221, 0.4677], ["Si", 0.2434, 0.1585, 0.5095], ["O", 0.7965, 0.393, 0.8757], ["O", 0.9955, 0.0721, 0.4528], ["O", 0.03, 0.7778, 0.9519], ["O", 0.6268, 0.5945, 0.7723], ["O", 0.2753, 0.0243, 0.6116], ["O", 0.6846, 0.8147, 0.6193], ["O", 0.2765, 0.3593, 0.622], ["Si", 0.2162, 0.4603, 0.6518], ["O", 0.0722, 0.4704, 0.6436], ["O", 0.1123, 0.6059, 0.9053], ["Si", 0.0118, 0.2281, 0.5566], ["O", 0.0809, 0.6891, 0.6908], ["O", 0.4852, 0.7402, 0.9462], ["O", 0.1199, 0.6097, 0.4337], ["O", 0.3584, 0.4737, 0.9631], ["O", 0.9987, 0.9631, 0.8398], ["O", 0.6039, 0.1528, 0.5215], ["O", 0.1882, 0.0294, 0.9588], ["O", 0.2437, 0.1648, 0.6825], ["Si", 0.6483, 0.0144, 0.5238], ["Si", 0.1621, 0.1461, 0.931], ["O", 0.5747, 0.9727, 0.7595], ["O", 0.7364, 0.0408, 0.8029], ["O", 0.7295, 0.4316, 0.9502], ["O", 0.9996, 0.5113, 0.8447], ["O", 0.4189, 0.5955, 0.7299], ["O", 0.2344, 0.4072, 0.6972], ["O", 0.2471, 0.0134, 0.7617], ["O", 0.0912, 0.4625, 0.7751], ["O", 0.8843, 0.1804, 0.8528], ["Hf", 0.939, 0.2451, 0.4592], ["Si", 0.7342, 0.3247, 0.6223], ["O", 0.9923, 0.3534, 0.5803], ["Si", 0.5593, 0.9697, 0.8828], ["O", 0.5328, 0.6092, 0.587], ["O", 0.7184, 0.6699, 0.84], ["O", 0.7671, 0.006, 0.5518], ["Hf", 0.5922, 0.7233, 0.8774], ["O", 0.5461, 0.9253, 0.543], ["O", 0.679, 0.279, 0.8221], ["O", 0.7638, 0.2793, 0.458]]}, "structure_after_r2scan": {"lattice_angstrom": [[11.106, 0.0, 0.0], [0.0, 11.106, 0.0], [0.0, 0.0, 33.023]], "sites_fractional": [["Si", 0.9748, 0.9778, 0.4133], ["Ge", 0.2812, 0.2548, 0.4195], ["Si", 0.0424, 0.5091, 0.4207], ["Ge", 0.2286, 0.7341, 0.4186], ["Si", 0.5878, 0.0073, 0.4445], ["Ge", 0.7213, 0.2334, 0.4104], ["Si", 0.484, 0.4758, 0.4213], ["Ge", 0.7793, 0.7686, 0.4179], ["Si", 0.1368, 0.3724, 0.377], ["Ge", 0.3996, 0.0939, 0.3815], ["Si", 0.1197, 0.8731, 0.3761], ["Ge", 0.3775, 0.6211, 0.3808], ["Si", 0.6108, 0.3777, 0.3742], ["Ge", 0.8667, 0.114, 0.3716], ["Si", 0.6281, 0.8859, 0.3845], ["Ge", 0.8876, 0.6126, 0.3814], ["Si", 0.0029, 0.2493, 0.3364], ["Ge", 0.247, 0.0035, 0.3367], ["Si", 0.0002, 0.7442, 0.3362], ["Ge", 0.2526, 0.5026, 0.3348], ["Si", 0.4918, 0.2429, 0.336], ["Ge", 0.7364, 0.992, 0.333], ["Si", 0.5047, 0.7534, 0.3401], ["Ge", 0.7487, 0.5017, 0.3368], ["Si", 0.1223, 0.125, 0.2943], ["Ge", 0.3778, 0.375, 0.2943], ["Si", 0.1223, 0.625, 0.2943], ["Ge", 0.3778, 0.875, 0.2943], ["Si", 0.6223, 0.125, 0.2943], ["Ge", 0.8778, 0.375, 0.2943], ["Si", 0.6223, 0.625, 0.2943], ["Ge", 0.8778, 0.875, 0.2943], ["Si", 0.0027, 0.0, 0.2522], ["Ge", 0.2472, 0.25, 0.2522], ["Si", 0.0027, 0.5, 0.2522], ["Ge", 0.2472, 0.75, 0.2522], ["Si", 0.5027, 0.0, 0.2522], ["Ge", 0.7472, 0.25, 0.2522], ["Si", 0.5027, 0.5, 0.2522], ["Ge", 0.7472, 0.75, 0.2522], ["Si", 0.1223, 0.375, 0.2102], ["Ge", 0.3778, 0.125, 0.2102], ["Si", 0.1223, 0.875, 0.2102], ["Ge", 0.3778, 0.625, 0.2102], ["Si", 0.6223, 0.375, 0.2102], ["Ge", 0.8778, 0.125, 0.2102], ["Si", 0.6223, 0.875, 0.2102], ["Ge", 0.8778, 0.625, 0.2102], ["Si", 0.0027, 0.25, 0.1682], ["Ge", 0.2472, 0.0, 0.1682], ["Si", 0.0027, 0.75, 0.1682], ["Ge", 0.2472, 0.5, 0.1682], ["Si", 0.5027, 0.25, 0.1682], ["Ge", 0.7472, 0.0, 0.1682], ["Si", 0.5027, 0.75, 0.1682], ["Ge", 0.7472, 0.5, 0.1682], ["Si", 0.1223, 0.125, 0.1261], ["Ge", 0.3778, 0.375, 0.1261], ["Si", 0.1223, 0.625, 0.1261], ["Ge", 0.3778, 0.875, 0.1261], ["Si", 0.6223, 0.125, 0.1261], ["Ge", 0.8778, 0.375, 0.1261], ["Si", 0.6223, 0.625, 0.1261], ["Ge", 0.8778, 0.875, 0.1261], ["Si", 0.0037, 0.0032, 0.0855], ["Ge", 0.2537, 0.2476, 0.0844], ["Si", 0.0025, 0.5064, 0.082], ["Ge", 0.2422, 0.7533, 0.0843], ["Si", 0.4999, 0.9946, 0.0828], ["Ge", 0.7552, 0.2449, 0.0861], ["Si", 0.5061, 0.4979, 0.0839], ["Ge", 0.7477, 0.7434, 0.0828], ["Si", 0.1323, 0.3776, 0.0444], ["Ge", 0.3871, 0.1305, 0.0402], ["Si", 0.1107, 0.8771, 0.0423], ["Ge", 0.3828, 0.6345, 0.0451], ["Si", 0.6297, 0.3623, 0.0444], ["Ge", 0.8934, 0.1336, 0.0425], ["Si", 0.6133, 0.8581, 0.0408], ["Ge", 0.8801, 0.6336, 0.0351], ["Si", 0.0034, 0.279, 0.0007], ["Ge", 0.25, 0.9975, 0.0046], ["Si", 0.9574, 0.8069, 0.9964], ["Ge", 0.2564, 0.5108, 0.0049], ["Si", 0.5529, 0.2107, 0.0003], ["Ge", 0.749, 0.9992, 0.0132], ["Si", 0.5194, 0.709, 0.9955], ["Ge", 0.7716, 0.4642, 0.0017], ["O", 0.0453, 0.1042, 0.8966], ["Hf", 0.5426, 0.773, 0.5817], ["Si", 0.2996, 0.7373, 0.8265], ["Si", 0.6131, 0.6462, 0.4887], ["O", 0.4601, 0.3935, 0.8883], ["O", 0.4446, 0.8409, 0.6261], ["O", 0.861, 0.5926, 0.9075], ["Si", 0.3804, 0.7315, 0.7391], ["Si", 0.823, 0.0632, 0.5955], ["O", 0.1854, 0.8275, 0.8355], ["O", 0.1538, 0.1928, 0.5507], ["O", 0.4053, 0.9318, 0.9018], ["O", 0.2491, 0.0113, 0.5081], ["O", 0.597, 0.1593, 0.4406], ["Si", 0.8001, 0.3045, 0.8358], ["Si", 0.039, 0.8362, 0.825], ["Hf", 0.5129, 0.2681, 0.4966], ["O", 0.3665, 0.9026, 0.9837], ["O", 0.6476, 0.1053, 0.9874], ["Hf", 0.3736, 0.8746, 0.504], ["O", 0.0916, 0.1524, 0.8194], ["O", 0.9615, 0.0945, 0.5836], ["Si", 0.9932, 0.1019, 0.8509], ["O", 0.8515, 0.5994, 0.7822], ["O", 0.7537, 0.189, 0.6043], ["O", 0.2616, 0.1992, 0.9076], ["O", 0.6826, 0.5747, 0.5252], ["O", 0.4117, 0.1518, 0.8111], ["Si", 0.5645, 0.3216, 0.6987], ["Si", 0.9775, 0.6166, 0.8781], ["O", 0.6405, 0.9406, 0.6812], ["Si", 0.7253, 0.6661, 0.795], ["O", 0.2121, 0.8401, 0.6391], ["Hf", 0.2343, 0.2042, 0.6108], ["O", 0.2512, 0.6026, 0.8193], ["Si", 0.5118, 0.5085, 0.7567], ["Si", 0.3677, 0.8445, 0.9391], ["O", 0.9028, 0.3756, 0.9889], ["O", 0.0607, 0.9393, 0.6983], ["O", 0.4586, 0.9818, 0.4646], ["O", 0.2469, 0.7716, 0.9294], ["O", 0.8653, 0.3707, 0.6402], ["O", 0.4087, 0.9861, 0.6934], ["O", 0.2482, 0.2918, 0.7479], ["Hf", 0.5807, 0.1667, 0.7866], ["O", 0.4099, 0.7222, 0.8586], ["O", 0.0773, 0.2394, 0.9605], ["Si", 0.6081, 0.4967, 0.5592], ["O", 0.5526, 0.5443, 0.4582], ["O", 0.6848, 0.9763, 0.4809], ["O", 0.0123, 0.4226, 0.4584], ["O", 0.6022, 0.22, 0.7308], ["O", 0.326, 0.8279, 0.5629], ["Si", 0.9498, 0.4921, 0.7972], ["O", 0.151, 0.616, 0.9843], ["Hf", 0.3915, 0.2463, 0.8709], ["O", 0.5279, 0.1186, 0.8783], ["O", 0.5302, 0.4024, 0.5321], ["Si", 0.9922, 0.3667, 0.6168], ["O", 0.6374, 0.3156, 0.6572], ["O", 0.6314, 0.8892, 0.9031], ["Hf", 0.5085, 0.4488, 0.943], ["O", 0.4217, 0.3048, 0.6897], ["O", 0.0151, 0.8077, 0.7774], ["O", 0.8729, 0.368, 0.7988], ["Hf", 0.9766, 0.8028, 0.7178], ["O", 0.6963, 0.4172, 0.5875], ["O", 0.8254, 0.8005, 0.6868], ["O", 0.2659, 0.6085, 0.6444], ["O", 0.5028, 0.7786, 0.7185], ["O", 0.4424, 0.4113, 0.7836], ["O", 0.5125, 0.7309, 0.5107], ["Si", 0.6384, 0.922, 0.7941], ["O", 0.8501, 0.9, 0.9848], ["O", 0.5514, 0.9035, 0.8346], ["O", 0.8249, 0.9782, 0.6345], ["O", 0.5818, 0.5804, 0.9867], ["O", 0.7134, 0.719, 0.464], ["O", 0.4093, 0.3591, 0.4438], ["Si", 0.7429, 0.8717, 0.6543], ["O", 0.6203, 0.5673, 0.9035], ["O", 0.2708, 0.7715, 0.7087], ["O", 0.285, 0.78, 0.4657], ["O", 0.9475, 0.1855, 0.5112], ["Hf", 0.2309, 0.9962, 0.6944], ["O", 0.5086, 0.2785, 0.9602], ["O", 0.3571, 0.7859, 0.7833], ["O", 0.0757, 0.2506, 0.6286], ["Si", 0.7515, 0.4974, 0.9065], ["O", 0.5808, 0.4549, 0.7177], ["O", 0.8902, 0.877, 0.4347], ["O", 0.3665, 0.2135, 0.5224], ["Si", 0.2012, 0.7194, 0.6677], ["O", 0.7155, 0.8067, 0.7787], ["Si", 0.1333, 0.6909, 0.9432], ["Si", 0.5268, 0.9215, 0.7097], ["Hf", 0.2414, 0.1618, 0.7907], ["Hf", 0.2538, 0.4526, 0.7902], ["O", 0.9694, 0.7434, 0.855], ["Si", 0.2817, 0.2972, 0.7003], ["Si", 0.3189, 0.8879, 0.6073], ["O", 0.263, 0.3227, 0.8296], ["O", 0.1933, 0.2298, 0.4694], ["Si", 0.2409, 0.1527, 0.5092], ["O", 0.7785, 0.3953, 0.8737], ["O", 0.0316, 0.0807, 0.4417], ["O", 0.0191, 0.7776, 0.9529], ["O", 0.6069, 0.5968, 0.778], ["O", 0.2914, 0.0323, 0.6105], ["O", 0.6844, 0.796, 0.6171], ["O", 0.2897, 0.3737, 0.6131], ["Si", 0.2143, 0.4724, 0.6397], ["O", 0.0762, 0.4839, 0.6234], ["O", 0.0975, 0.6071, 0.9053], ["Si", 0.0021, 0.2031, 0.5544], ["O", 0.0701, 0.688, 0.6843], ["O", 0.4785, 0.7445, 0.9466], ["O", 0.1257, 0.6196, 0.4352], ["O", 0.3454, 0.4766, 0.9622], ["O", 0.9766, 0.9631, 0.8373], ["O", 0.611, 0.1549, 0.5258], ["O", 0.1805, 0.0303, 0.9571], ["O", 0.2385, 0.1754, 0.6759], ["Si", 0.65, 0.0146, 0.5273], ["Si", 0.1434, 0.1449, 0.9298], ["O", 0.5504, 0.972, 0.7567], ["O", 0.7074, 0.0461, 0.8016], ["O", 0.7187, 0.4314, 0.9495], ["O", 0.9851, 0.514, 0.8442], ["O", 0.3879, 0.5852, 0.7418], ["O", 0.212, 0.4162, 0.6854], ["O", 0.2338, 0.0343, 0.7506], ["O", 0.0751, 0.4782, 0.7731], ["O", 0.8726, 0.1849, 0.8498], ["Hf", 0.9763, 0.2466, 0.4582], ["Si", 0.7363, 0.3234, 0.6219], ["O", 0.9682, 0.3384, 0.5691], ["Si", 0.5345, 0.9763, 0.881], ["O", 0.5327, 0.5938, 0.585], ["O", 0.705, 0.682, 0.8427], ["O", 0.7641, 0.9972, 0.557], ["Hf", 0.5757, 0.7301, 0.8801], ["O", 0.5417, 0.9322, 0.5458], ["O", 0.666, 0.2815, 0.8188], ["O", 0.8056, 0.2869, 0.4515]]}, "definitions": "The barrier for holes is the channel's valence edge less the insulator's, and that for electrons is the insulator's conduction edge less the channel's. By our own rule, the glass's valence edge passes over one filled level for every 20 anions, which in oxides usually puts it 0.2 to 0.7 eV under the highest, and with nitrogen can put it further. Its conduction edge passes over up to as many empty levels that are spread over fewer than ten atoms.", "run_times": ["r²SCAN and HSE06 on the channel's crystal in our DFT code (8 atoms): 40 s on 16 vCPUs (AMD EPYC).", "melt, quench and vibrations of the glass with PET-MAD, 6 runs (111 atoms): 2,100 to 2,562 s each on 4 vCPUs (AMD EPYC).", "r²SCAN relaxation of the glass in our DFT code, 6 runs (111 atoms): 136 to 384 s each on 16 vCPUs (AMD EPYC, Intel Xeon).", "levels of the glass in our DFT code, once with HSE06 and twice with dielectric-dependent PBE0, 6 runs (111 atoms): 381 to 595 s each on 16 vCPUs (AMD EPYC, Intel Xeon).", "melt and quench of the insulator on the channel with PET-MAD, 10 runs (233 atoms): 739 to 1,615 s each on 16 vCPUs (AMD EPYC, Intel Xeon).", "r²SCAN relaxation of the stack in our DFT code, 10 runs (233 atoms): 182 to 507 s each on 16 vCPUs (AMD EPYC, Intel Xeon)."]}